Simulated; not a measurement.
{"formula": "La5GaBi2", "space_group": "Pbam", "property": "orbital make-up of the electronic states", "method": {"name": "r²SCAN+rVV10, with Löwdin's projections of the states", "program": "our DFT code", "known_error": "In our tests on 61 crystals, our DFT code and VASP agreed within 0.05 eV on a centre and 1 point on a share nine times in ten, but another choice of orbitals often changes a share by 10 to 60% of itself, and typically moves a centre by 0.1 eV, or by 0.3 for an early metal's d and 0.7 for a metal's p."}, "notes": ["Our DFT code projects the states on free atoms' orbitals, made orthogonal by Löwdin's method, and our own script averages over energy, so counts and shares are approximate.", "A shell's centre is the mean energy of the middle 80% of its filled states, over all its element's atoms, and its marks are the means around their 10% and 90% points. Its count includes its share of the bonds, so a formally empty shell has one too.", "Energies are from the Fermi level, and states are counted down to −12 eV, or −17 for La 5d, Ga 4s, Ga 4p, Bi 6s and Bi 6p. A shell may have gaps between its marks, so its centre is a mean and needn't be a level. Weight in a distant band can pull a mark far out, and the centre too.", "Densities of states are of both spins, and are converged to about 5%, except beside narrow peaks and in dips. Those at the Fermi level are averaged over about 0.1 eV, so beside a steep edge they take in its tail.", "The rest of the states lies in shells that aren't named, such as most elements' outer s, or in no orbital, as between the atoms. Most metals' empty p shells aren't projected on, so their neighbours' counts and shares take in part of that weight.", "The d shell of La is wide enough to take in part of the neighbours' states, so its weight in the filled states and at the Fermi level can be too high.", "The f shell of La is empty in the free atom, so its count is mixed in from other states, and its weight in the filled states and at the Fermi level depends much on the projection.", "These states are calculated without spin–orbit coupling, which would split Bi 6p.", "The remaining notes are on the crystal's structure and ground state.", "r²SCAN+rVV10 can give a metal moments that are too large, or that the real one lacks, and can choose the wrong order."], "caution": "The crystal's structure or ground state is in some doubt; see the notes after the results.", "structure": {"cell": {"a": 8.513, "b": 13.136, "c": 4.782}, "sites": [["La", "2a", 0, 0, 0], ["La", "4g", 0.1408, 0.2922, 0], ["La", "4h", 0.2039, 0.564, 0.5], ["Ga", "2c", 0, 0.5, 0], ["Bi", "4h", 0.0827, 0.8252, 0.5]], "relaxed_in": "r²SCAN+rVV10", "starting_structure": "a calculated one from the Alexandria database"}, "values": {"filled_shells": {"La 5d": {"electrons_per_atom": 2.1, "centre_eV": -1.61, "lower_mark_eV": null, "upper_mark_eV": -0.3}, "La 4f": {"electrons_per_atom": 0.1, "centre_eV": -1.35, "lower_mark_eV": -3.4, "upper_mark_eV": -0.2}, "Ga 4s": {"electrons_per_atom": 1.2, "centre_eV": -5.72, "lower_mark_eV": -5.9, "upper_mark_eV": -4.8}, "Ga 4p": {"electrons_per_atom": 2.2, "centre_eV": -1.09, "lower_mark_eV": -2.2, "upper_mark_eV": -0.6}, "Bi 6s": {"electrons_per_atom": 1.6, "centre_eV": -10.94, "lower_mark_eV": -11.1, "upper_mark_eV": -10.8}, "Bi 6p": {"electrons_per_atom": 3.6, "centre_eV": -2.55, "lower_mark_eV": -3.4, "upper_mark_eV": -1.7}}, "states_at_the_fermi_level_per_eV_per_atom": 0.83, "mean_states_per_eV_per_atom_in_ranges_from_the_fermi_level": {"−1.5 to 0 eV": 0.73, "−0.3 to 0 eV": 0.57, "0 to 0.3 eV": 1.04, "0 to 1.5 eV": 1.24}, "shares_at_the_fermi_level_percent": {"La 5d": 80, "La 4f": 6, "Ga 4p": 4, "Bi 6p": 2, "the rest": 7}, "states_at_the_fermi_level_per_eV_per_atom_of_its_element": {"La 5d": 1.06, "La 4f": 0.083, "Ga 4s": 0.03, "Ga 4p": 0.27, "Bi 6s": 0.006, "Bi 6p": 0.083}}, "ground_state": {"method": "r²SCAN+rVV10", "program": "our DFT code", "energy_above_hull_meV_per_atom": 7, "magnetic_order": "ferromagnetic", "kind_of_order_is_decided_in_this_method": false}, "notes_on_the_results": {"notes": ["Part of La 5d lies far down, among the s bands, which pull its lower mark down to −5.0 eV, so that isn't given as a value.", "Within 1.5 eV of the Fermi level the density of states, per eV and atom and averaged over about 0.1 eV, is highest (2.99) at the upper end of that range. Within 1.5 eV of the Fermi level it is lowest (0.34) at −1.40 eV.", "The remaining notes are on the crystal's structure and ground state.", "The magnetic order is undecided, since the lowest states are too close to rank with confidence."]}, "run_times": {"this_property": ["Our DFT code, r²SCAN+rVV10 single point with density of states (16 atoms, 96 k-points, 560-point k-mesh for the density of states, spin-polarised): 4.5 min on 16 vCPUs (AMD EPYC)."]}}